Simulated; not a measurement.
{"property": "core-level binding energies and their shifts (XPS)", "surface": "bare α-Al₂O₃(0001)", "species": "AlMe2(OiPr) (isopropoxodimethylaluminium), adsorbed whole. Its O is bonded to 1 Al of the surface; its Al is bonded to 3 O of the surface; 2 of its C are each bonded to 1 Al of the surface.", "structure_from": "r²SCAN+rVV10 in our DFT code relaxed it, after a search with a learned potential. It's the lowest structure found in which the adsorbate stays whole, but the search also met a lower product of a reaction. In that functional it lies at -5.09 eV from the clean slab and the free adsorbate.", "series": ["Core levels after adsorption of compounds of Al on bare α-Al₂O₃(0001), changing the ligands", "Core levels after adsorption of AlMe2(OiPr) on bare oxides, changing the oxide", "Core levels after adsorption of AlMe2(OiPr) on α-Al₂O₃(0001), changing how the surface is ended"], "slab": "The slab was cut from the bulk crystal, with 4 Al–O₃–Al layers, of which the lowest is held. Its back is bare and relaxed. Here its cell has 57 Al, 85 O, 5 C and 13 H in all, on 1.37 nm², which makes 0.73 of the added species per nm².", "definition": "A binding energy is the energy that takes one electron out of that atom's core shell, with the other electrons relaxed and the nuclei held, as in the main line of an X-ray photoelectron spectrum (XPS). It counts from the clean face's vacuum level, with the substrate's own lines held where they are on the clean face, as spectra are aligned in practice. A measured spectrum counts from the sample's Fermi level, and so lies several eV lower, so it's the distances between the lines here, the substrate's included, that compare with one. A shift is this line less the other, so that a positive one is a higher binding energy. Its initial-state part is the change in the depth of the shell's Kohn–Sham level without a hole, and its final-state part is the rest, which is negative where the hole is better screened. Satellites, multiplets and vibrations are left out.", "method": "Plane-wave PAW DFT in VASP 6.6.1, in r²SCAN, HSE06 and PBEsol, all on that one structure, with a cutoff of 450 eV, real-space projectors, Gaussian smearing of 0.05 eV, the Γ point, and the Coulomb kernel cut off across the vacuum. The PAW files are Al_GW, O, C and H. Each energy is the difference of two self-consistent total energies, with and without the hole (ΔSCF). The hole is spherical and has no spin, and the rest of the core is frozen. The runs have no spin. The electron leaves the slab. Our own classical correction turns the thin slab, with a hole in every cell, into a thick solid with one hole. It treats the hole as a charge in a layered dielectric (after Komsa and Pasquarello, Phys. Rev. Lett. 110, 095505, 2013), whose permittivity is the slab's own answer to a field in r²SCAN. With a hole the bands' fillings are held, with few or no empty bands, so VASP's warnings of too few bands and of their order are expected. The energy is minimised until a step gains under 3 meV, or for at most 16 steps (twice, if those still gain over 30), in PBEsol from the ground state's orbitals, and then in each other functional from the last one's. That aims at the state which grows out of the ground state, though where the hole pulls an empty level down, electrons can drift into it. Charges are Bader's, from critic2, and count the hole's own. They're only a rough guide to a shift, since a hole makes its atom's basin swell, and the border between two atoms of one element moves easily. So a species' gain of Bader electrons overstates what the hole draws from the slab, most of all where its atom is bonded to the surface. A bond here is a distance within about 0.4 Å of the sum of two covalent radii.", "scale": "The calculation gives only differences, so each functional is made to match one measured line of each element, which no shift depends on: Al 2p3/2 at 72.7 eV from the Fermi level in aluminium (as given by Preobrajenski et al., 2021), with HSE06 made to match r²SCAN on AlCl3 gas instead; O 1s at 539.9 eV in H2O gas (as given by Ozaki et al., 2016); C 1s at 290.84 eV in CH4 gas (as given by Wang and Chong, 2025). ", "known_errors": "Our lab check was on OH, water and small molecules on oxides, half of them on TiO₂. r²SCAN missed 14 measured shifts between two lines of one element in one sample by 0.30 eV on average, or 11% of their mean size (HSE06 by 0.31 eV and PBEsol by 0.29 eV), and by 1.1 at most, and had the right sign in 14 of the 14 of 0.2 eV or more. It missed 4 distances between lines of unlike elements by 0.34 eV on average, or 0.16% (HSE06 by 0.26 eV and PBEsol by 0.53 eV), and by 0.5 at most. That met our own marks. It had no case like this one, with such a species on this sort of substrate, so these values' errors may be larger. The scale of Al is set in a metallic crystal, and carries over to other materials less well. On such scales r²SCAN's binding energies of gases were off from measurements by -0.1 to +0.1 eV for Sn, -1.2 to -0.3 eV for Ti, -1.1 to -0.3 eV for Cr, +0.3 to +0.4 eV for Fe and +0.2 to +0.9 eV for Co (at most 0.3%), and no other element was tested. A distance between such a line and another element's has that error too, and shifts between like compounds should be surer. On the molecules by which we chose the PAW files, r²SCAN's shifts differed on average from those of all-electron PySCF, whose whole core relaxes, by 0.15 eV for Al (6%; 6 molecules; 0.09 eV in the final-state part alone), 0.03 eV for O (2%; 8 molecules; 0.05 eV in the final-state part alone) and 0.05 eV for C (1%; 10 molecules; 0.03 eV in the final-state part alone). In tests on a few insulators and semiconductors, a line moved by 0.03 eV on average and 0.16 at most with the holes twice as far apart, at the same coverage (21 holes, in PBEsol); by 0.03 eV on average and 0.10 at most with a thicker slab (9 holes, in PBEsol); by 0.01 eV on average and 0.08 at most with a finer k-mesh (15 holes, in PBEsol); by 0.03 eV on average and 0.13 at most with a cutoff of 600 eV and exact projectors (9 holes, in r²SCAN). Between our thin slabs of one compound, the distance of the substrate's own lines from each other varies by up to about 0.4 eV (0.7 in SrTiO₃). No shift of a surface species from a free molecule was checked against measurements, and such a one also has the error of the face's vacuum level. The lines are for this coverage, and include the field of the species in the other cells. In three PBEsol tests outside metals, a quarter of the coverage moved a line by 0.14 to 0.37 eV, or 14 to 27% of the species' change to the vacuum level. A line also depends on its structure: bonds 0.02 Å shorter moved one molecule's Hf 4f by 0.22 eV.", "substrate": {"about": "Its own lines are of a hole on one atom near the clean slab's middle, which is only 3 Å under its outermost atoms, moved by their initial-state shifts to the mean of that element's atoms there.", "binding_energy_eV": {"Al 2p3/2": {"r²SCAN": 78.69, "HSE06": 78.57, "PBEsol": 78.47}, "O 1s": {"r²SCAN": 535.34, "HSE06": 535.24, "PBEsol": 535.46}}, "electronic_permittivity_in_the_slab's_middle_in_r²SCAN": 3.2, "change_of_the_vacuum_level_from_the_clean_face's_in_r²SCAN_eV": -0.6}, "lines": [{"line": "Al 2p3/2", "atom": "Al1", "which_is": "Al in AlMe2(OiPr), bonded to O and 2 C, and to 3 O of the surface", "atoms_like_it_with_itself": 1, "bond_lengths_ang": {"O": [1.91], "C": [2.22, 2.24], "surface O": [1.9, 1.91, 1.93]}, "height_over_the_clean_face's_outermost_heavy_atom_ang": 1.1, "binding_energy_eV": {"r²SCAN": 79.93, "HSE06": 79.87, "PBEsol": 79.67}, "shifts": [{"from": "the substrate's own line", "eV": {"r²SCAN": 1.24, "HSE06": 1.29, "PBEsol": 1.2}, "initial-state_part_in_r²SCAN_eV": 1.27, "final-state_part_in_r²SCAN_eV": -0.03}, {"from": "free AlMe2(OiPr)'s Al bonded to O and 2 C", "eV": {"r²SCAN": 0.49, "HSE06": 0.44, "PBEsol": 0.3}, "initial-state_part_in_r²SCAN_eV": 1.76, "final-state_part_in_r²SCAN_eV": -1.27}], "in_r²SCAN": {"bader_charge_without_and_with_the_hole_e": [2.47, 2.7], "species'_gain_of_bader_electrons_with_the_hole": 0.3, "correction_for_the_hole's_images_already_included_eV": 2.38}}, {"line": "O 1s", "atom": "O2", "which_is": "O in AlMe2(OiPr), bonded to C and Al, and to Al of the surface", "atoms_like_it_with_itself": 1, "bond_lengths_ang": {"C": [1.44], "Al": [1.91], "surface Al": [1.86]}, "height_over_the_clean_face's_outermost_heavy_atom_ang": 1.9, "binding_energy_eV": {"r²SCAN": 537.42, "HSE06": 537.38, "PBEsol": 537.52}, "shifts": [{"from": "the substrate's own line", "eV": {"r²SCAN": 2.08, "HSE06": 2.14, "PBEsol": 2.05}, "initial-state_part_in_r²SCAN_eV": 1.73, "final-state_part_in_r²SCAN_eV": 0.35}, {"from": "free AlMe2(OiPr)'s O bonded to C and Al", "eV": {"r²SCAN": 0.62, "HSE06": 0.63, "PBEsol": 0.6}, "initial-state_part_in_r²SCAN_eV": 1.53, "final-state_part_in_r²SCAN_eV": -0.91}], "in_r²SCAN": {"bader_charge_without_and_with_the_hole_e": [-1.42, -0.82], "species'_gain_of_bader_electrons_with_the_hole": 0.15, "correction_for_the_hole's_images_already_included_eV": 2.5}}, {"line": "C 1s", "atom": "C3", "which_is": "C in AlMe2(OiPr), bonded to 3 H and Al, and to Al of the surface", "atoms_like_it_with_itself": 2, "bond_lengths_ang": {"H": [1.09, 1.09, 1.11], "Al": [2.24], "surface Al": [2.12]}, "height_over_the_clean_face's_outermost_heavy_atom_ang": 2.3, "binding_energy_eV": {"r²SCAN": 289.51, "HSE06": 289.53, "PBEsol": 289.59}, "shifts": [{"from": "free AlMe2(OiPr)'s C bonded to 3 H and Al", "eV": {"r²SCAN": -0.07, "HSE06": -0.09, "PBEsol": -0.08}, "initial-state_part_in_r²SCAN_eV": 0.96, "final-state_part_in_r²SCAN_eV": -1.03}], "in_r²SCAN": {"bader_charge_without_and_with_the_hole_e": [-0.83, -1.41], "species'_gain_of_bader_electrons_with_the_hole": 0.16, "range_of_the_like_atoms'_initial-state_shifts_from_this_one_eV": [0.0, 0.15], "correction_for_the_hole's_images_already_included_eV": 2.5}}, {"line": "C 1s", "atom": "C4", "which_is": "C in AlMe2(OiPr), bonded to H, O and 2 C", "atoms_like_it_with_itself": 1, "bond_lengths_ang": {"H": [1.1], "O": [1.44], "C": [1.52, 1.52]}, "height_over_the_clean_face's_outermost_heavy_atom_ang": 3.1, "binding_energy_eV": {"r²SCAN": 292.04, "HSE06": 292.09, "PBEsol": 292.06}, "shifts": [{"from": "free AlMe2(OiPr)'s C bonded to H, O and 2 C", "eV": {"r²SCAN": 0.14, "HSE06": 0.15, "PBEsol": 0.12}, "initial-state_part_in_r²SCAN_eV": 0.98, "final-state_part_in_r²SCAN_eV": -0.84}], "in_r²SCAN": {"bader_charge_without_and_with_the_hole_e": [0.52, -0.56], "species'_gain_of_bader_electrons_with_the_hole": 0.12, "correction_for_the_hole's_images_already_included_eV": 2.62}}, {"line": "C 1s", "atom": "C5", "which_is": "C in AlMe2(OiPr), bonded to 3 H and C", "atoms_like_it_with_itself": 2, "bond_lengths_ang": {"H": [1.09, 1.09, 1.09], "C": [1.52]}, "height_over_the_clean_face's_outermost_heavy_atom_ang": 2.9, "binding_energy_eV": {"r²SCAN": 290.03, "HSE06": 290.04, "PBEsol": 290.02}, "shifts": [{"from": "free AlMe2(OiPr)'s C bonded to 3 H and C", "eV": {"r²SCAN": -0.26, "HSE06": -0.26, "PBEsol": -0.3}, "initial-state_part_in_r²SCAN_eV": 0.64, "final-state_part_in_r²SCAN_eV": -0.9}], "in_r²SCAN": {"bader_charge_without_and_with_the_hole_e": [-0.02, -1.11], "species'_gain_of_bader_electrons_with_the_hole": 0.09, "range_of_the_like_atoms'_initial-state_shifts_from_this_one_eV": [0.0, 0.23], "correction_for_the_hole's_images_already_included_eV": 2.61}}, {"line": "O 1s", "atom": "O6", "which_is": "surface O bonded to 3 Al, and to Al of the species", "atoms_like_it_with_itself": 3, "bond_lengths_ang": {"Al": [1.78, 1.84, 2.01], "species Al": [1.91]}, "height_over_the_clean_face's_outermost_heavy_atom_ang": -0.2, "binding_energy_eV": {"r²SCAN": 536.21, "HSE06": 536.13, "PBEsol": 536.3}, "shifts": [{"from": "the substrate's own line", "eV": {"r²SCAN": 0.87, "HSE06": 0.89, "PBEsol": 0.84}, "initial-state_part_in_r²SCAN_eV": 0.59, "final-state_part_in_r²SCAN_eV": 0.28}], "in_r²SCAN": {"bader_charge_without_and_with_the_hole_e": [-1.69, -0.98], "range_of_the_like_atoms'_initial-state_shifts_from_this_one_eV": [-0.08, 0.01], "correction_for_the_hole's_images_already_included_eV": 2.25}}, {"line": "Al 2p3/2", "atom": "Al7", "which_is": "surface Al bonded to 3 O, and to C of the species", "atoms_like_it_with_itself": 2, "bond_lengths_ang": {"O": [1.72, 1.73, 1.78], "species C": [2.12]}, "height_over_the_clean_face's_outermost_heavy_atom_ang": 0.4, "binding_energy_eV": {"r²SCAN": 78.87, "HSE06": 78.8, "PBEsol": 78.73}, "shifts": [{"from": "the substrate's own line", "eV": {"r²SCAN": 0.17, "HSE06": 0.22, "PBEsol": 0.25}, "initial-state_part_in_r²SCAN_eV": -0.07, "final-state_part_in_r²SCAN_eV": 0.24}], "in_r²SCAN": {"bader_charge_without_and_with_the_hole_e": [2.46, 2.84], "range_of_the_like_atoms'_initial-state_shifts_from_this_one_eV": [0.0, 0.06], "correction_for_the_hole's_images_already_included_eV": 2.28}}, {"line": "Al 2p3/2", "atom": "Al8", "which_is": "surface Al bonded to 3 O, and to O of the species", "atoms_like_it_with_itself": 1, "bond_lengths_ang": {"O": [1.72, 1.72, 1.79], "species O": [1.86]}, "height_over_the_clean_face's_outermost_heavy_atom_ang": 0.4, "binding_energy_eV": {"r²SCAN": 78.88, "HSE06": 78.82, "PBEsol": 78.75}, "shifts": [{"from": "the substrate's own line", "eV": {"r²SCAN": 0.19, "HSE06": 0.25, "PBEsol": 0.27}, "initial-state_part_in_r²SCAN_eV": -0.15, "final-state_part_in_r²SCAN_eV": 0.34}], "in_r²SCAN": {"bader_charge_without_and_with_the_hole_e": [2.48, 2.94], "correction_for_the_hole's_images_already_included_eV": 2.29}}], "agreement_of_the_functionals": {"shifts_whose_sign_they_agree_on": 9, "shifts_whose_sign_they_disagree_on": 0, "other_shifts_within_0.1_eV_of_zero_in_one_or_more": 1, "their_mean_span": "0.07 eV, or 12% of the shifts' mean size"}, "clean_face's_top_atoms'_binding_energies_in_r²SCAN_eV": ["Al bonded to 3 O, 0.0 Å deep: 79.04", "O bonded to 3 Al, 0.1 Å deep: 535.48", "Al bonded to 6 O, 1.0 Å deep: 78.19", "Al bonded to 6 O, 1.3 Å deep: 78.65"], "structure": {"about": "In Å, with z along the outward normal. The atoms with lines are numbered, and the rest of the species and the slab's nearest atoms follow.", "cell_ang": [[12.576, 0.0, 0.0], [-6.288, 10.891, 0.0], [0.0, 0.0, 22.0]], "atoms": ["Al1 0.00 0.00 0.00", "O2 -0.37 -1.68 0.83", "C3 -1.52 1.12 1.22", "C4 0.11 -2.32 2.04", "C5 1.50 -2.90 1.83", "O6 1.32 -0.54 -1.27", "Al7 -1.79 1.99 -0.70", "Al8 -0.86 -2.57 -0.72", "H -0.79 1.14 2.04", "H -2.27 0.36 1.44", "H -2.04 2.08 1.42", "C 1.73 0.71 1.21", "H 1.52 1.75 1.46", "H 2.83 0.61 1.37", "H 1.39 0.08 2.04", "C -0.90 -3.38 2.43", "H 1.88 -3.29 2.78", "H 2.20 -2.15 1.46", "H 1.45 -3.71 1.10", "H 0.14 -1.54 2.81", "H -1.89 -2.95 2.56", "H -0.95 -4.16 1.66", "H -0.60 -3.86 3.37", "O 0.63 -3.19 -1.31", "O -2.14 -3.61 -1.20", "O -3.07 1.00 -1.30", "O -2.05 3.62 -1.20", "O -0.21 1.40 -1.27", "Al 2.63 0.53 -0.72", "O -1.11 -0.89 -1.29", "Al 1.77 -2.10 -2.14", "Al -0.01 -0.02 -2.68", "O 0.40 -1.62 -3.46", "O 2.88 -1.13 -3.38", "O 1.18 1.13 -3.45", "O 3.27 -2.50 -1.22", "O 2.41 2.13 -1.30", "O 4.17 -0.07 -1.20", "O -3.99 5.64 -1.23", "Al -2.70 -0.52 -2.14", "Al -1.79 -5.16 -2.07", "Al -3.57 4.09 -2.06", "Al 0.91 2.56 -2.14", "O -3.79 -1.62 -1.22", "O -2.41 -1.97 -3.38", "O -4.71 3.01 -1.22", "O -0.28 -5.61 -1.21"]}, "run_times": ["the ground state of a slab in VASP, in PBEsol and then r²SCAN and then HSE06, with its answer to a field (160 atoms): 1,935 s on 16 vCPUs (AMD EPYC).", "a core hole of a slab in VASP, in PBEsol and then r²SCAN and then HSE06, 8 runs (160 atoms): 751 to 1,537 s each on 16 vCPUs (AMD EPYC, Intel Xeon)."]}